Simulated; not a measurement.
{"property": "XPS core-level shifts at a defect", "host": "β-Ga₂O₃", "formula": "Ga2O3", "space_group": "C2/m", "defect": "Sn on a site of Ga", "symbol": "Sn_Ga(+1)", "charge": 1, "series": ["Core-level shifts of the host's atoms around a guest on a site of Ga in β-Ga₂O₃"], "method": "Every value is calculated by DFT, and not measured, in the plane-wave PAW program VASP 6.6.1. The cell has 170 sites, on a lattice from r²SCAN in our DFT code, with one mean-value k-point, a cutoff of 410 eV, a finer grid for the density than usual and the PAW files Ga_d_GW, O and Sn_d. The start is the lowest state of this charge in an earlier search of many sites, shapes and spins, in r²SCAN and HSE06. Its relaxation is in the meta-GGA r²SCAN, as a closed shell. That state's bonds, charges and core levels are used to choose at most three atoms, within 5.5 Å of the defect. On that structure, r²SCAN, the screened hybrid HSE06 and the GGA PBEsol give each one's binding energy as the difference of two total energies (ΔSCF), without and with a whole core hole. Its electron leaves the cell, the valence electrons relax, and the atoms and the other core electrons are held. The hole has no spin, and there is no spin–orbit coupling. Such an energy holds a constant of the PAW file, so only its shift is given, from a reference in the same supercell. Our own code aligns each cell with the perfect one by its far atoms' core levels, and takes out the potential of a charged defect's images, as Kumagai and Oba's point charges (Phys. Rev. B 89, 195205) in the crystal's calculated static permittivity. Bader charges are from critic2, with the smooth valence density summed in the whole density's basins, so they can differ from all-electron ones. The warm-ups start from neutral atoms' density, which in a charged cell draws a harmless warning from VASP's mixer (BRMIX).", "definitions": "A positive shift is to a higher binding energy. It's that between two peaks of one sample, with one Fermi level, in the limit of few defects. A defect that moves the Fermi level also moves all the peaks together, which isn't counted. A charged defect's own potential is counted, with no screening by free carriers or by a nearby defect of the other sign. The initial-state part is from the Kohn–Sham core level in the ground state, and the screening part is the rest, which is negative where the electrons screen the hole better than at the reference. The final state is the one that an SCF with a closed shell reached, and there are no satellites, widths or intensities. Few atoms lie beside a dilute defect, so a shift doesn't show that its peak could be seen. A small v is a vacancy.", "lab_check": "This method missed its lab check, whose mark was a mean miss of 25%. On 36 shifts of a host's atom with one or two known bonds changed, r²SCAN's mean miss was 0.63 eV, or 56% of the measured shifts' mean size (59% in HSE06 and 52% in PBEsol). Of the 34 that were measured at 0.3 eV or more, it gave 33 the right sign and 1 almost no shift, but it gave the smaller shift of Si–H in silicon the wrong sign. All are lines of O, C, Si, Ge or As, so no metal's line was checked, and none was measured at a lone defect in a bulk crystal. They are of the same bond at a surface, at an interface or in a film, where its strain, screening and charge differ. Our shift was too large in 13 of the 14 where our defect was charged (mostly O–H), and too small in 15 of the 22 where it was neutral. On 6 shifts between two forms of a guest, mostly in heavily doped or implanted samples, r²SCAN's mean miss was 2.55 eV (89%), with every sign right. Most of that miss is from two shifts in SiO₂ between forms of opposite charge, which it made about 2.5 times too large.", "known_error": "In our tests in r²SCAN, a cell about twice as large moved 35 shifts at 16 charged defects by a mean 0.02 eV (1.5% of their mean size) and at most 0.08, and 12 shifts at 6 neutral ones by a mean 0.04 eV (6%) and at most 0.15, at a deep defect in silicon. A cutoff of 600 eV with harder PAW files for the light elements moved 20 shifts by a mean 0.01 eV (0.7%). Like atoms' core levels in the perfect cells differ by up to 0.04 eV, and mostly by under 0.01, so a shift of under 0.1 eV means little. Searching 61 defects again, with three times the random moves, found a lower state at 7 of their 183 stable charges (4%).", "notes": ["Sn's own line isn't given, as this defect is the reference for Sn's other forms in this crystal."], "lines": [{"line": "O 1s", "atom": "O3", "which": "the O whose bonds the defect changes most, or one of several such, which is on or near a site of its own, 2.0 Å from the nearest part of the defect", "neighbours_in_r²SCAN": "2 Ga at 1.86 to 1.98 Å and 1 Sn at 2.03 Å", "Bader_charge_in_r²SCAN_e": -1.29, "against": "the line of O on the same kind of site in the perfect crystal", "shift_eV": {"r²SCAN": 0.74, "HSE06": 0.76, "PBEsol": 0.69}, "shift_from_the_mean_line_of_all_its_sites_eV": {"r²SCAN": 0.51, "HSE06": 0.53, "PBEsol": 0.47}, "agreement_between_methods": "The three methods agree on the sign. They span 0.07 eV, or 10% of their mean size.", "parts_in_r²SCAN_eV": {"initial_state": 0.78, "screening": -0.04}, "alignment_and_images_included_in_r²SCAN_eV": 0.38, "reference_sites_in_r²SCAN": [{"share": 0.33, "neighbours": "4 Ga at 1.87 to 2.08 Å", "Bader_charge_e": -1.31, "shift_from_the_mean_eV": 0.1}, {"share": 0.33, "neighbours": "3 Ga at 1.84 to 1.94 Å", "Bader_charge_e": -1.3, "shift_from_the_mean_eV": 0.12}, {"is_this_atom's": true, "share": 0.33, "neighbours": "3 Ga at 1.84 to 1.94 Å", "Bader_charge_e": -1.3, "shift_from_the_mean_eV": -0.22}]}, {"line": "Ga 2p", "atom": "Ga8", "which": "of the Ga at and around the defect, the one with the largest initial-state shift, which is on or near a site of its own, 3.1 Å from the nearest part of the defect", "neighbours_in_r²SCAN": "6 O at 1.92 to 2.13 Å", "Bader_charge_in_r²SCAN_e": 2.0, "against": "the line of Ga on the same kind of site in the perfect crystal", "shift_eV": {"r²SCAN": 0.46, "HSE06": 0.46, "PBEsol": 0.44}, "shift_from_the_mean_line_of_all_its_sites_eV": {"r²SCAN": 0.41, "HSE06": 0.42, "PBEsol": 0.37}, "agreement_between_methods": "The three methods agree on the sign. They span 0.02 eV, or 4% of their mean size.", "parts_in_r²SCAN_eV": {"initial_state": 0.46, "screening": 0.0}, "alignment_and_images_included_in_r²SCAN_eV": 0.37, "reference_sites_in_r²SCAN": [{"share": 0.5, "neighbours": "4 O at 1.84 to 1.87 Å", "Bader_charge_e": 1.91, "shift_from_the_mean_eV": 0.04}, {"is_this_atom's": true, "share": 0.5, "neighbours": "6 O at 1.94 to 2.08 Å", "Bader_charge_e": 2.0, "shift_from_the_mean_eV": -0.04}]}], "structure_in_r²SCAN": {"shape": "One Sn lies on a 6-fold site of Ga, with 6 O at 2.02 to 2.10 Å. The site of Ga that holds Sn is of kind 2 of 2, which has 6 O at 1.94 to 2.07 Å in the perfect crystal.", "largest_force_eV_per_Å": 0.02, "triplet_above_the_closed_shell_at_this_structure_and_k_point_eV": 3.57, "nearest_and_most_shifted_atoms": {"columns": "atom, x, y and z (Å from the defect's middle), Bader charge (e), and initial-state shift (eV; Ga 2p and O 1s) from its own site in the perfect crystal, or for one of the defect's own atoms from its reference", "rows": ["Sn1 0.000 0.000 0.000 +2.56 –", "O2 -1.984 0.000 -0.364 -1.30 +0.74", "O3 0.366 -1.588 -1.203 -1.29 +0.78", "O4 0.363 1.588 -1.204 -1.29 +0.78", "O5 1.957 0.001 0.678 -1.31 +0.67", "O6 -0.156 -1.539 1.422 -1.31 +0.72", "O7 -0.157 1.541 1.421 -1.31 +0.72", "Ga8 0.005 3.114 -0.002 +2.00 +0.46", "Ga9 0.012 -3.115 -0.001 +2.00 +0.46", "Ga10 1.774 1.547 2.121 +2.00 +0.46", "Ga11 1.778 -1.551 2.122 +2.00 +0.46", "Ga12 -0.114 -1.540 -2.995 +1.92 +0.42", "Ga13 -0.113 1.542 -2.998 +1.92 +0.42", "Ga14 3.312 -0.002 -0.642 +1.91 +0.37", "O15 -1.097 0.001 -3.190 -1.30 +0.44", "Ga16 -2.954 -1.559 -0.640 +1.92 +0.40"]}, "primitive_cell_Å": ["0.0000 3.0398 0.0000", "-1.3888 0.0000 5.6410", "6.1283 -1.5199 0.0022"], "supercell_matrix": [[-2, -2, -1], [-4, 1, 0], [1, -1, -2]], "nearest_image_Å": 12.6}, "run_times": ["r²SCAN relaxation in VASP, with core levels and a triplet's single point (170 atoms): 1,281 s on 16 vCPUs (AMD EPYC).", "r²SCAN relaxation of the perfect cell in VASP, with core levels (170 atoms): 1,010 s on 16 vCPUs (AMD EPYC).", "r²SCAN single point in VASP, and its Bader charges in critic2, 2 runs (170 atoms): 614 to 787 s each on 16 vCPUs (AMD EPYC).", "r²SCAN single points without a core hole and with each, in VASP, from a semilocal warm-up, 3 runs (170 atoms): 1,488 to 2,180 s each on 16 vCPUs (AMD EPYC).", "HSE06 single point without a core hole, in VASP, from a semilocal warm-up, 2 runs (170 atoms): 2,408 to 3,447 s each on 16 vCPUs (AMD EPYC).", "HSE06 single point with a core hole, in VASP, from a semilocal warm-up, 7 runs (170 atoms): 2,048 to 2,712 s each on 16 vCPUs (AMD EPYC, Intel Xeon).", "PBEsol single points without a core hole and with each, in VASP, from a semilocal warm-up, 3 runs (170 atoms): 679 to 1,114 s each on 16 vCPUs (AMD EPYC).", "PBEsol single point without a core hole, in VASP, from a semilocal warm-up (170 atoms): 371 s on 16 vCPUs (AMD EPYC)."]}